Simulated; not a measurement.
{"formula": "Y6MgIn", "space_group": "P4/mmm", "property": "a calculation that gave no result", "of": {"calculation": "magnetocrystalline anisotropy", "settings": {"functional": "r2SCAN", "self-consistent": false}}, "method": {"name": "magnetocrystalline anisotropy, for the crystal as relaxed in r²SCAN", "program": "dft"}, "caution": "The crystal's structure or ground state is in some doubt; see the notes after the results.", "structure": {"cell": {"a": 4.908, "c": 9.928}, "sites": [["Y", "1a", 0, 0, 0], ["Y", "1b", 0, 0, 0.5], ["Y", "4i", 0, 0.5, 0.2548], ["Mg", "1c", 0.5, 0.5, 0], ["In", "1d", 0.5, 0.5, 0.5]], "relaxed_in": "r²SCAN", "starting_structure": "a calculated one from the Alexandria database"}, "ground_state": {"method": "r²SCAN", "program": "dft", "energy_above_hull_meV_per_atom": 61, "magnetic_order": "ferromagnetic", "kind_of_order_is_decided_in_this_method": false}, "notes_on_the_results": {"notes": ["The anisotropy is not settled, since the spins' response to spin–orbit coupling could not be solved.", "The remaining notes are on the crystal's structure and ground state.", "The magnetic order is undecided, since the lowest states are too close to rank with confidence. DFT often gives a metal weak moments that the real one lacks, so this one's may not be real."]}, "run_times": {"this_calculation": ["r²SCAN single point with force-theorem magnetic anisotropy, stopped by an error (8 atoms, 216 k-points, spin-polarised): 2.2 min on 16 vCPUs (AMD EPYC)."]}}